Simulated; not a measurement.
{"material": "amorphous Al₅₃Ca₂₉Si₁₈ oxide", "family": "silicate glasses and oxynitrides", "design": {"base": "Al", "second": "Si", "second_percent": 18, "third": "Ca", "third_percent": 29, "fourth": null, "fourth_percent": 0, "nitrogen": 0}, "nominal_atomic_percent": {"Al": 21.68, "Ca": 11.86, "O": 59.1, "Si": 7.36}, "method": "One cell of this glass, which learned potentials quenched from the melt and DFT then relaxed. One cell's values scatter about the glass's. Springs kept the hot anions from pairing. So fast a quench leaves more disorder than a real glass has, and the composition may really crystallise or unmix. VASP then calculated the cells in r²SCAN+rVV10 at one k-point, without spin. A cell counts as relaxed if no force is over 0.15 eV/Å. A learned potential proposes how the ions follow a strain or a field, and directions in which it slides are pinned. That can leave one cell's modulus a fifth too high. The moduli are Voigt's averages, an upper bound. Neighbours are counted within 1.32 times the cation's usual distance to its three nearest anions, and their means are over the cations. The mean bond length averages each kind of bond's median. The formation energy is from the elements' crystals and molecules, whose runs had their own cutoff and k-meshes, with no correction. The electrons' responses are plain r²SCAN's. The spectrum is of independent electrons on a finer mesh, with the empty bands raised by HSE06's shift. Tauc's line is fitted where α is 30,000 to 200,000 per cm, and no gap is given where it ends well below the cells' lowest transitions. The index is at 633 nm, from ε∞ in a finite field, with that spectrum's dispersion.", "check_against_measurements": {"summary": "Against measurements on dense films and bulk glasses of oxides and oxynitrides, this method's mean error, and its root-mean-square error in a change, were: density 1% low and 5% (45 cases); Young's modulus 18% low and 21% (29 cases); index 1% high and 3% (34 cases); dielectric constant κ 3% low and 37% (76 cases); Tauc gap 13% low and 23% (31 cases, and 1 with no value). Over amorphous materials of all sorts, they were 1% high and 2% for 50 bond lengths, and 1% high and 13% for 53 coordination numbers. No formation energy or thermal conductivity was compared.", "properties": {"density": {"bar": "met", "least_change_taken_as_resolved": "12%"}, "Young's modulus": {"bar": "missed, with an error in a change of 21% (23% among films), against a bar of 11% and 64% for predicting no change", "least_change_taken_as_resolved": "26%"}, "refractive index": {"bar": "missed, with an error in a change of 4.1% among films, against a bar of 3.5% and 19% for predicting no change", "least_change_taken_as_resolved": "7%"}, "dielectric constant κ": {"bar": "missed, with an error in a change of 37% (45% among films), against a bar of 15% and 90% for predicting no change", "least_change_taken_as_resolved": "45%"}, "Tauc gap": {"bar": "missed, with an error in a change of 23%, against a bar of 9% and 39% for predicting no change", "least_change_taken_as_resolved": "26%"}, "mean bond length": {"bar": "missed, with an error in a change of 2.7% among films, against a bar of 2% and 22% for predicting no change", "least_change_taken_as_resolved": "4%"}, "mean coordination number": {"bar": "missed, with an error in a change of 13% (15% among films), against a bar of 10% and 69% for predicting no change", "least_change_taken_as_resolved": "17%"}}}, "atoms_in_the_cell": {"Al": 22, "Ca": 12, "O": 61, "Si": 8}, "density_g_per_cm3": 2.894, "youngs_modulus_gpa": 88.212, "mean_coordination": 4.714, "mean_bond_length_angstrom": 1.982, "formation_energy_ev_per_atom": -3.229, "static_dielectric_constant": 8.225, "refractive_index": 1.65, "tauc_gap_ev": 5.926, "bulk_modulus_gpa": 86.387, "shear_modulus_gpa": 33.167, "electronic_dielectric_constant": 2.68, "hse06_gap_between_levels_at_gamma_ev": 5.456, "failures": [], "structure_from_the_learned_potential": {"cubic_cell_side_angstrom": 10.942, "positions_angstrom": {"Al": [[6.444, 0.002, 8.938], [0.835, 10.881, 0.172], [3.561, 6.191, 9.083], [5.931, 2.97, 9.391], [4.599, 8.584, 3.738], [7.693, 8.422, 7.952], [1.751, 3.352, 5.009], [5.778, 10.349, 0.897], [8.707, 5.384, 1.754], [6.347, 4.107, 6.524], [10.54, 4.0, 10.122], [8.445, 8.091, 5.059], [5.52, 6.846, 6.243], [2.941, 7.73, 6.605], [5.057, 2.338, 1.392], [6.408, 5.863, 9.061], [5.017, 9.633, 6.577], [7.833, 5.328, 4.754], [9.123, 6.07, 9.713], [2.151, 6.924, 2.357], [0.13, 1.613, 9.023], [2.993, 9.954, 1.989]], "Ca": [[9.791, 2.863, 3.56], [3.266, 10.691, 9.093], [10.881, 8.993, 8.024], [8.514, 2.941, 8.111], [5.25, 5.679, 1.305], [0.073, 5.649, 6.829], [1.309, 9.196, 4.686], [8.545, 0.792, 0.428], [2.615, 3.815, 0.394], [6.503, 0.329, 3.699], [4.153, 1.613, 6.312], [10.082, 8.511, 1.668]], "O": [[2.098, 0.093, 3.057], [2.938, 8.437, 2.948], [10.399, 1.697, 7.416], [5.294, 10.393, 10.189], [4.167, 7.527, 5.188], [5.032, 6.309, 10.028], [8.214, 9.966, 4.792], [3.328, 9.389, 7.065], [0.826, 5.124, 10.806], [6.196, 5.638, 7.347], [3.38, 1.99, 1.801], [1.105, 7.514, 1.057], [1.823, 4.043, 6.834], [8.104, 4.538, 3.173], [4.892, 3.135, 10.801], [3.481, 3.476, 4.67], [2.399, 10.107, 0.388], [7.837, 9.914, 8.806], [5.3, 3.684, 2.535], [8.389, 7.955, 3.188], [1.069, 6.915, 3.784], [5.381, 0.095, 7.535], [7.551, 6.627, 1.21], [2.134, 7.105, 9.565], [9.007, 8.195, 6.803], [1.551, 1.711, 5.712], [3.926, 6.618, 7.45], [7.178, 9.326, 1.304], [0.993, 1.517, 1.015], [8.731, 0.837, 2.861], [5.688, 2.143, 4.668], [10.305, 5.652, 2.406], [7.067, 4.318, 9.483], [0.465, 10.353, 6.412], [4.716, 10.0, 2.236], [6.242, 1.052, 1.417], [9.88, 4.854, 8.65], [5.757, 4.733, 4.948], [9.815, 2.33, 10.057], [0.896, 0.105, 9.338], [1.223, 7.583, 6.567], [3.101, 5.648, 1.732], [7.033, 1.571, 9.473], [6.099, 8.349, 7.136], [5.698, 7.575, 2.747], [10.207, 10.266, 0.459], [0.32, 4.523, 4.729], [9.189, 4.884, 0.141], [5.677, 2.949, 7.596], [10.439, 7.269, 9.952], [1.061, 3.102, 9.274], [10.492, 9.734, 3.526], [3.053, 1.959, 8.217], [1.218, 2.683, 3.307], [7.772, 7.007, 9.107], [5.082, 9.92, 4.844], [9.545, 6.364, 4.896], [7.063, 6.901, 5.185], [8.058, 4.079, 6.04], [3.156, 4.49, 9.119], [10.023, 1.073, 4.954]], "Si": [[9.385, 10.789, 3.993], [5.005, 3.506, 4.124], [0.941, 6.734, 10.585], [0.207, 0.951, 6.16], [1.911, 1.566, 2.375], [2.348, 3.4, 8.237], [10.788, 5.876, 3.918], [7.163, 7.927, 2.148]]}}, "structure_relaxed_by_dft": {"cubic_cell_side_angstrom": 10.929, "positions_angstrom": {"Al": [[6.442, 0.006, 8.918], [0.841, 10.87, 0.17], [3.549, 6.193, 9.075], [5.918, 2.969, 9.383], [4.596, 8.574, 3.728], [7.697, 8.413, 7.947], [1.741, 3.358, 5.003], [5.767, 10.341, 0.892], [8.7, 5.374, 1.753], [6.338, 4.108, 6.53], [10.53, 3.991, 10.116], [8.442, 8.075, 5.053], [5.52, 6.839, 6.232], [2.94, 7.711, 6.591], [5.054, 2.343, 1.398], [6.394, 5.872, 9.058], [5.021, 9.622, 6.562], [7.827, 5.321, 4.752], [9.099, 6.056, 9.717], [2.156, 6.912, 2.363], [0.129, 1.608, 9.012], [2.988, 9.932, 1.981]], "Ca": [[9.768, 2.841, 3.543], [3.257, 10.674, 9.071], [10.881, 8.97, 8.01], [8.506, 2.942, 8.104], [5.244, 5.678, 1.294], [0.057, 5.645, 6.823], [1.309, 9.173, 4.686], [8.531, 0.777, 0.419], [2.609, 3.801, 0.401], [6.489, 0.331, 3.691], [4.138, 1.61, 6.303], [10.055, 8.499, 1.641]], "O": [[2.082, 0.082, 3.044], [2.936, 8.425, 2.944], [10.392, 1.696, 7.403], [5.29, 10.385, 10.168], [4.167, 7.52, 5.178], [5.018, 6.329, 10.019], [8.199, 9.944, 4.801], [3.332, 9.374, 7.049], [0.829, 5.118, 10.8], [6.193, 5.64, 7.346], [3.389, 1.99, 1.831], [1.109, 7.516, 1.068], [1.812, 4.041, 6.825], [8.108, 4.528, 3.175], [4.874, 3.124, 10.787], [3.465, 3.5, 4.652], [2.405, 10.098, 0.377], [7.839, 9.911, 8.793], [5.301, 3.698, 2.526], [8.378, 7.945, 3.183], [1.091, 6.888, 3.796], [5.381, 0.103, 7.515], [7.547, 6.616, 1.196], [2.122, 7.108, 9.553], [9.008, 8.175, 6.798], [1.559, 1.714, 5.703], [3.928, 6.608, 7.442], [7.168, 9.318, 1.295], [1.008, 1.528, 0.998], [8.72, 0.817, 2.857], [5.655, 2.138, 4.652], [10.299, 5.664, 2.397], [7.049, 4.325, 9.478], [0.474, 10.335, 6.405], [4.711, 9.986, 2.234], [6.235, 1.055, 1.419], [9.87, 4.853, 8.647], [5.756, 4.729, 4.949], [9.8, 2.319, 10.047], [0.889, 0.098, 9.322], [1.22, 7.57, 6.562], [3.098, 5.639, 1.713], [7.024, 1.574, 9.461], [6.102, 8.344, 7.128], [5.688, 7.564, 2.734], [10.201, 10.265, 0.471], [0.305, 4.51, 4.729], [9.182, 4.858, 0.15], [5.651, 2.952, 7.592], [10.414, 7.259, 9.965], [1.054, 3.1, 9.262], [10.474, 9.689, 3.525], [3.044, 1.954, 8.211], [1.207, 2.682, 3.305], [7.762, 7.007, 9.105], [5.082, 9.908, 4.83], [9.536, 6.364, 4.886], [7.057, 6.894, 5.177], [8.049, 4.073, 6.042], [3.152, 4.493, 9.113], [10.024, 1.056, 4.937]], "Si": [[9.372, 10.756, 3.991], [4.992, 3.517, 4.115], [0.935, 6.73, 10.585], [0.215, 0.947, 6.149], [1.908, 1.565, 2.375], [2.342, 3.402, 8.23], [10.779, 5.868, 3.915], [7.155, 7.916, 2.138]]}}, "run_times": ["melt and quench on the learned potential PET-MAD-S 1.6 (with VASP's single points, to correct its pressure), 6 runs (100 to 103 atoms): 5,987 to 9,969 s each on 4 vCPUs (AMD EPYC).", "r²SCAN+rVV10 relaxation in VASP, 6 runs (100 to 103 atoms): 348 to 659 s each on 16 vCPUs (AMD EPYC, Intel Xeon).", "r²SCAN response to a field in VASP, 4 runs (100 to 103 atoms): 1,332 to 3,931 s each on 16 vCPUs (AMD EPYC).", "r²SCAN+rVV10 force constants in VASP, 4 runs (100 to 103 atoms): 537 to 969 s each on 16 vCPUs (AMD EPYC).", "r²SCAN+rVV10 elastic constants in VASP, 5 runs (100 to 103 atoms): 843 to 1,087 s each on 16 vCPUs (AMD EPYC, Intel Xeon).", "HSE06 levels in VASP, 4 runs (100 to 103 atoms): 160 to 256 s each on 16 vCPUs (AMD EPYC).", "r²SCAN optical spectrum in VASP, 4 runs (100 to 103 atoms): 427 to 1,326 s each on 16 vCPUs (AMD EPYC, Intel Xeon).", "r²SCAN+rVV10 elastic constants in VASP, with no result: 729 s on 16 vCPUs (Intel Xeon)."]}